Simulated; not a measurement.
{"formula": "CaP4O11", "space_group": "P2_1/c", "property": "relaxed structure and formation energy", "method": {"name": "r²SCAN", "program": "dft", "known_error": "On oxides and halides in our tests, it missed measured formation enthalpies by 0.07 eV per atom and volumes by 1% on average. Its competing phases and elements may have used any of our builds. Put on one zero, their energies agreed within 0.13 meV per atom in nine of ten, but about one magnetic run in fifty ended in another state."}, "notes": ["The hull is built from a list of measured and predicted phases of these elements, in the same method. Most of those were relaxed by a learned potential and then loosely by DFT, which in a few left the potential's cell as it was.", "A label such as P1 counts that element's sites, in the structure's order.", "The formation energy is relative to fcc Ca, black P (measured enthalpies usually start from red P or else from white P, which lies higher) and O₂ molecules.", "The gap in r²SCAN is typically 20 to 30% too narrow, by our tests."], "values": {"formation_energy_eV_per_atom": -2.481, "energy_above_hull_meV_per_atom": 0, "cohesive_energy_eV_per_atom": 5.41, "band_gap_eV": 6.28, "gap_is_direct": false, "least_direct_gap_eV": 6.3, "density_g_per_cm3": 2.32, "volume_Å3_per_atom": 15.23, "magnetic_order": "none", "dimensions_of_bonding": 3, "is_polar": false, "nearest_neighbours_Å": {"P–O": 1.46, "Ca–O": 2.28}, "neighbours": {"Ca": "6 O at 2.28 to 2.35 Å [CaO₆ octahedron, angles 81 to 106°]", "P1, P2, P3 and P4": "4 O at 1.46 to 1.64 Å", "O1, O2, O5, O6, O7 and O8": "1 P at 1.46 to 1.47 Å and 1 Ca at 2.28 to 2.35 Å", "O3, O4, O9, O10 and O11": "2 P at 1.56 to 1.64 Å (127 to 140° apart)"}, "lowest_mixture_of_other_formulas": [{"formula": "Ca2P6O17", "space_group": "P2_1", "share_of_atoms": 0.781, "formation_energy_eV_per_atom": -2.564, "structure_is_from": "the Materials Project"}, {"formula": "P2O5", "space_group": "Pnma", "share_of_atoms": 0.219, "formation_energy_eV_per_atom": -2.118, "structure_is_from": "the Materials Project"}], "energy_above_that_mixture_meV_per_atom": -14}, "structure": {"cell": {"a": 8.617, "b": 12.723, "c": 12.157, "beta": 133.01}, "sites": [["Ca", "4e", 0.0057, 0.0282, 0.2358], ["P", "4e", 0.0019, 0.7128, 0.9073], ["P", "4e", 0.3471, 0.1565, 0.604], ["P", "4e", 0.3478, 0.667, 0.2289], ["P", "4e", 0.3581, 0.504, 0.6699], ["O", "4e", 0.0027, 0.6049, 0.864], ["O", "4e", 0.0277, 0.1939, 0.1759], ["O", "4e", 0.1692, 0.2217, 0.575], ["O", "4e", 0.2195, 0.7338, 0.082], ["O", "4e", 0.2244, 0.6093, 0.2505], ["O", "4e", 0.23, 0.5295, 0.7058], ["O", "4e", 0.2706, 0.0127, 0.0166], ["O", "4e", 0.2839, 0.0933, 0.4792], ["O", "4e", 0.4574, 0.0945, 0.7532], ["O", "4e", 0.4979, 0.5987, 0.2276], ["O", "4e", 0.4921, 0.7464, 0.8552]], "relaxed_in": "r²SCAN", "before_relaxation": {"source": "a calculated one from the Materials Project", "space_group": "P2_1/c", "cell": {"a": 8.806, "b": 12.943, "c": 12.275, "beta": 133.33}, "sites": [["Ca", "4e", 0.0028, 0.0313, 0.2343], ["P", "4e", 0.0013, 0.7099, 0.9039], ["P", "4e", 0.3473, 0.1596, 0.6091], ["P", "4e", 0.3478, 0.6643, 0.2314], ["P", "4e", 0.3575, 0.502, 0.6745], ["O", "4e", 0.0016, 0.6021, 0.8629], ["O", "4e", 0.0126, 0.1984, 0.1741], ["O", "4e", 0.1832, 0.2244, 0.5944], ["O", "4e", 0.2082, 0.7299, 0.0829], ["O", "4e", 0.2401, 0.6071, 0.2648], ["O", "4e", 0.2406, 0.5237, 0.7189], ["O", "4e", 0.2592, 0.0157, 0.0182], ["O", "4e", 0.269, 0.0997, 0.4778], ["O", "4e", 0.4687, 0.0953, 0.7585], ["O", "4e", 0.4876, 0.597, 0.2212], ["O", "4e", 0.4966, 0.7485, 0.8552]]}}, "notes_on_the_results": {"notes": ["DFT reaches this structure both by itself and after a learned potential has taken the relaxation's first steps. No distortion of lower symmetry was looked for, except any that an order of spins or orbitals brings, so the crystal may be unstable against one.", "Through its 6 O, Ca shares corners with 6 P. Through their 4 O, P1 and P4 each share corners with 2 Ca and 2 P (P–O–P 127 to 140°). Through their 4 O, P2 and P3 each share corners with 1 Ca and 3 P (P–O–P 127 to 140°).", "Another structure of this formula, one from the Materials Project in space group Cmce, lies 1 meV per atom above the crystal, which counts as a tie, and has nearly the same volume.", "The relaxed crystal is itself among the listed phases, one from the Materials Project, and the Materials Project or the COD lists a sample in its space group.", "No moments survive from a start with parallel spins.", "The band gap is indirect, from the zone-boundary point k = (0.5, 0.5, −0.5) to Γ. The least direct gap lies at Γ. Here k is in the reciprocal axes of the conventional cell."]}, "run_times": {"relaxation_and_ground_state": ["The learned potential PET-MAD, first guess at the structure, which DFT may not use (64 atoms): 31 s on 4 vCPUs (AMD EPYC).", "r²SCAN single point, 3 runs (64 atoms): from 25 s (12 k-points, spin-polarised) to 30 s (36 k-points) on 16 vCPUs (AMD EPYC), summing to 83 s.", "r²SCAN relaxation, 2 runs (64 atoms, 8 steps): 27 s (8 k-points) and 37 s (12 k-points) on 16 vCPUs (AMD EPYC).", "r²SCAN single point with band energies, 2 runs (64 atoms, 12 k-points): 59 s (bands at 55 k-points) and 84 s (bands at 32 k-points) on 16 vCPUs (AMD EPYC).", "Together these used 79 vCPU-minutes."]}}